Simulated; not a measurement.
{"step": "C2* → 2 C*", "face": "ScSi(010)", "about": "Part of a network of reactions for the thermal atomic layer deposition of ScSi on itself. The slab was cut from the crystal at rev-vdW-DF2's lattice (a = 3.975, b = 9.870, c = 3.658 Å), and is 7.6 Å thick, with its lowest 50% of atoms held and Sc and Si outermost. In rev-vdW-DF2 it had the lowest surface energy of 26 endings of 9 low-index faces that aren't polar, each in its smallest cell, at chemical potentials midway between those of the film's equilibria with its two neighbouring solids. In rev-vdW-DF2's tests of this slab with Cl, CO and an adatom, a finer k-mesh than the energies' moved an energy of adsorption by up to 0.01 eV (0.6%), a wider cell (where the site was the same) by 0.007 eV (0.3%), and more held layers by 0.02 eV (1.1%), where the percentages are of those energies' mean size. Its low work function can bring the program's warning of density in the vacuum, but 7.5 Å more vacuum moved the energies of HN(CH₃)₂, CH₃ and Br by at most 0.001 eV (0.1% of their binding).", "method": "Plane-wave PAW DFT in our DFT code. rev-vdW-DF2 made the structures and vibrations, from starts that learned potentials proposed, and r²SCAN+rVV10, optB88-vdW and RPBE are single points on those structures. optB88-vdW is close kin to rev-vdW-DF2, so their agreement shows little, and RPBE has no dispersion, so it binds large fragments too weakly. A star marks what is adsorbed. Each fragment is alone in its cell on a clean face, where a film that grows is crowded and rough. Energies are electronic, with no zero-point energy unless they say so. The slab is Sc32Si32, with its lowest 32 atoms held, in a cell of 1.16 nm² by 22.5 Å, with a dipole correction. Its k-mesh is 2×2 shifted for structures and 3×3 for energies, which are extrapolated from a Gaussian smearing of 0.2 eV. Each energy had a search for lower electronic states. rev-vdW-DF2's also tested for a magnet, and the other methods have spin only where it found one. Wavenumbers are with the slab held still, so by the reduced mass the stretch of a bond to one of its atoms is too low, by up to about half where that atom is much the lighter. Reactants and products are each at their lowest found, and apart, from runs that aren't among those timed here. Atoms count as bonded within 1.22 times the sum of their covalent radii plus 0.1 Å, and hollows of different stacking aren't told apart.", "search": "The learned potential PET-MAD began 18 scans and 40 guesses with the bonds half made, and refined the lowest, which it also tried at 24 other places. Another learned potential climbed from 32 copies of the lowest tops. DFT tried 3 of the lowest paths, and a lower one may exist. Moves between sites and conformers are taken to be faster than the step. One calculator jumped between all these structures, which is the likely cause of any warning on its trajectory's energy.", "known_errors": ["Against 15 barriers of small molecules on Ru, Rh, Ir and NiAl, derived from measurements (three are those of functionals that match molecular beams, one of them RPBE), the mean absolute error was 0.41 eV (46% of the mean size) in rev-vdW-DF2, 0.50 (55%) in r²SCAN+rVV10, 0.35 (39%) in optB88-vdW and 0.16 (18%) in RPBE. On average rev-vdW-DF2 put the 7 from the gas 0.56 eV (77%) too low, the 5 splittings on the surface 0.29 eV (31%) too low and the 3 recombinations 0.28 eV (22%) too high. In rev-vdW-DF2, 29 differences between them of over 0.2 eV (0.87 on average) were 58% off, and 86% had the right sign. So rev-vdW-DF2 missed our pass mark (0.2 eV and 25%, with differences under 50% off and 85% right in sign). RPBE met it. Trends between faces are barely tested. No measured case had a halogen, a precursor or a large ligand, or was on Mo or a silicide.", "No measured case had B, Si, P, a bare cluster or a C–C scission, and the error in an energy of formation grows with each atom.", "A random 162 steps were searched again on PET-MAD alone, about three times as hard and from another seed. In rev-vdW-DF2 its top was over 0.1 eV lower (about 14% of a typical barrier) in 24, and that much higher in 11. Only 10 of the lower ones were converged saddles that lead to the products, and those were at most 0.5 eV lower.", "As a test of the program alone, VASP made r²SCAN+rVV10 single points on the same structures for 1099 steps of smaller fragments without spin. Its barriers differed from our DFT code's by a mean 0.004 eV (0.6% of their mean size), and by at most 0.03."], "outcome": "The top is a saddle that was converged on DFT's forces, with a negative curvature along its mode. DFT relaxations from its two sides gave the structures before and after it. Those could stop at 0.05 eV/Å, so either may be a shelf and no true minimum.", "top_above_the_reactants_eV": {"rev-vdW-DF2": 2.56, "r²SCAN+rVV10": 2.66, "optB88-vdW": 2.5, "RPBE": 2.55, "range": "0.16 eV, 6% of their mean size (0.16 eV without RPBE)"}, "reaction_energy_eV": {"rev-vdW-DF2": 1.3, "r²SCAN+rVV10": 1.4, "optB88-vdW": 1.31, "RPBE": 1.6, "range": "0.30 eV, 21% of their mean size (0.10 eV without RPBE)", "signs": "agree"}, "rates": {"about": "By transition-state theory, at kT/h over the highest in free energy of the top and the two sides, with no tunnelling, diffusion or count of equivalent paths. Where two fragments meet, a constant is per site, and is to be multiplied by both coverages. The adsorbate's atoms vibrate harmonically on a rigid slab, with imaginary modes and those under 50 cm⁻¹ raised to that, which understates the entropy of what is loosely bound.", "°C": [200, 300, 400], "forward": {"rev-vdW-DF2_zero_point_change_to_the_top_eV": -0.06, "rev-vdW-DF2_prefactor_over_the_top_at_300_°C_per_s": "4.6e+12", "log10_rate_constant_per_s": {"rev-vdW-DF2": [-14.0, -9.3, -6.0], "r²SCAN+rVV10": [-15.1, -10.2, -6.8], "optB88-vdW": [-13.4, -8.8, -5.6], "RPBE": [-13.9, -9.2, -5.9], "range": [1.7, 1.4, 1.2], "range_without_RPBE": [1.7, 1.4, 1.2]}}, "backward": {"rev-vdW-DF2_zero_point_change_to_the_top_eV": -0.06, "rev-vdW-DF2_prefactor_over_the_top_at_300_°C_per_s": "8.5e+12", "log10_rate_constant_per_s": {"rev-vdW-DF2": [0.1, 2.4, 4.0], "r²SCAN+rVV10": [0.1, 2.4, 4.0], "optB88-vdW": [0.8, 3.0, 4.5], "RPBE": [3.4, 5.1, 6.3], "range": [3.3, 2.7, 2.3], "range_without_RPBE": [0.7, 0.6, 0.5]}}}, "in_rev-vdW-DF2": {"apart": {"C2*": "C to 2 Sc and 1 Si (×2)", "C*": "C to 3 Sc and 2 Si"}, "along_the_path": {"before": {"eV_against_the_top_on_the_structures_mesh": -2.52, "parting_C1–C2_Å": 1.34, "bonded": "C to 3 Sc and 1 Si (×2)"}, "top": {"eV_against_the_top_on_the_structures_mesh": 0.0, "parting_C1–C2_Å": 2.31, "bonded": "C to 2 Sc and 1 Si (×2)"}, "after": {"eV_against_the_top_on_the_structures_mesh": -1.15, "parting_C1–C2_Å": 3.34, "bonded": "C to 2 Sc and 2 Si (×2)"}}, "at_the_top": {"bonds_to_the_slab_Å": {"C1–Si(s)": [1.9], "C1–Sc(s)": [2.14, 2.14], "C2–Si(s)": [1.9], "C2–Sc(s)": [2.14, 2.15]}, "bader_charge_e": -3.09, "bader_charges_e": {"C1": -1.55, "C2": -1.55}, "work_function_eV": {"clean": 2.93, "with_it": 3.6}, "d_band_centre_of_the_bonded_atoms_when_clean_eV": 1.38, "largest_move_of_a_slab_atom_Å": 0.21, "wavenumbers_cm-1": "200i 259 483 508 521 526", "structure_Å": "C1 0.00 0.00 0.98; C2 1.57 1.70 0.99; Si(s) 0.78 0.85 -0.53; Sc(s) -1.81 0.82 0.17; Sc(s) 0.96 -1.74 0.17; Sc(s) 3.38 0.89 0.17; Sc(s) 0.61 3.44 0.17"}}, "run_times": ["a search for a fragment's poses with the learned potential PET-MAD (66 atoms): 126 s on 16 vCPUs (Intel Xeon).", "a search for a step's saddles with the learned potential PET-MAD (66 atoms): 309 s on 16 vCPUs (Intel Xeon).", "rev-vdW-DF2 search for a saddle and its ends in our DFT code, with the learned potential PET-MAD choosing the steps (66 atoms): 607 s on 16 vCPUs (AMD EPYC).", "rev-vdW-DF2 relaxation of a slab in our DFT code (64 atoms): 66 s on 16 vCPUs (Intel Xeon).", "rev-vdW-DF2 single point on a slab in our DFT code, with a search for lower electronic states, 3 runs (64 to 66 atoms): 38 to 219 s each on 16 vCPUs (AMD EPYC, Intel Xeon).", "r²SCAN+rVV10 single point on a slab in our DFT code, with a search for lower electronic states, 2 runs (64 to 66 atoms): 132 to 267 s each on 16 vCPUs (Intel Xeon).", "optB88-vdW single point on a slab in our DFT code, with a search for lower electronic states, 2 runs (64 to 66 atoms): 47 to 54 s each on 16 vCPUs (AMD EPYC).", "RPBE single point on a slab in our DFT code, with a search for lower electronic states, 2 runs (64 to 66 atoms): 50 to 60 s each on 16 vCPUs (Intel Xeon).", "searches for saddles and their ends with a learned potential, and not DFT (66 atoms): 24 s on one shared H100.", "rev-vdW-DF2 force constants of an adsorbate by finite differences in our DFT code (66 atoms): 119 s on 16 vCPUs (AMD EPYC)."]}